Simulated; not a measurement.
{"formula": "MgSiO3", "space_group": "C2/c", "property": "point defect", "of": {"defect": "Ce on Mg's site", "site": ["Mg", "4e", 0, 0.7378, 0.25]}, "method": {"name": "HSE06 supercell at one k-point, with the atoms held where r²SCAN left them after a search in PBEsol, and corrected for its size", "program": "VASP 6.6.1, with our DFT code for the band gap and the permittivities, and pydefect 0.10.1 for the correction", "known_error": "Levels of a 4f shell weren't checked against measurement, but in r²SCAN Eu's lay 1.1 and 2.9 eV nearer the valence band, in two crystals, than an empirical model of spectra puts them."}, "notes": ["Each charge's spin was chosen at a k-point that splits degenerate levels, and in PBEsol unless another came close there, so a higher one may be the true one. Only the nearest neighbours are listed, so longer bonds may be left out.", "The remaining notes are on the crystal's structure and ground state.", "The gap in r²SCAN is typically 20 to 30% too narrow, by our tests."], "caution": "Some of these results are doubtful; see the notes after them.", "values": {"host_band_gap_eV": 6.58, "stable_charges": [2, 1, 0], "further_charges_may_be_stable": true, "transition_levels": [{"charges": "+2/+1", "above_valence_band_eV": 1.5, "below_conduction_band_eV": 5.08}, {"charges": "+1/0", "above_valence_band_eV": 6.51, "below_conduction_band_eV": 0.07}]}, "structure": {"cell": {"a": 10.064, "b": 8.719, "c": 5.309, "beta": 112.5}, "sites": [["Mg", "4e", 0, 0.0976, 0.25], ["Mg", "4e", 0, 0.7378, 0.25], ["Si", "8f", 0.2081, 0.4097, 0.2039], ["O", "8f", 0.1183, 0.0931, 0.6647], ["O", "8f", 0.1222, 0.2521, 0.1579], ["O", "8f", 0.1513, 0.4709, 0.8827]], "relaxed_in": "r²SCAN", "starting_structure": "a calculated one from the Materials Project"}, "ground_state": {"method": "r²SCAN", "program": "our DFT code", "energy_above_hull_meV_per_atom": 7, "magnetic_order": "none"}, "notes_on_the_results": {"notes": ["Charges from +2 to 0 were calculated, in a supercell of 80 atoms whose images lie 10.1 Å apart. There, at one mean-value k-point, away from Γ, VASP relaxed 14 defect structures with PBEsol, and then, with r²SCAN, the best at each charge that the defect held. A relaxation stops, often at its first step in the second functional, once it is predicted to gain under 4 meV more in the first or 8 meV in the second, and that gain is counted. One that runs out of steps may have up to 50 meV left. The size correction (after Kumagai and Oba) uses a static permittivity of 6.0 to 7.0 by axis. Of two sites it is on the one that is lowest at a charge of +2, by 0.14 eV in PBEsol. Its other charges were started only there, and on another site its levels may differ.", "VASP then ran HSE06 on three of the defect's structures and on the perfect cell, with the atoms held. Those are the states that were stable in r²SCAN or might become so, with any other spin that lay lowest in PBEsol but that neither of the two could hold, and the hybrid hasn't tested any other charge. The valence-band top is the perfect cell's highest level, moved by r²SCAN's step from its k-point to the true top, and the gap of 6.6 eV is HSE06's by our DFT code.", "As the Fermi level rises through the gap, the defect's charge goes from +2 to +1, then 0. (+2/+1) lies 1.50 eV above the valence-band top and 5.08 eV below the conduction-band bottom. (+1/0) lies 6.51 eV above the valence-band top and 0.07 eV below the conduction-band bottom. No negative state was found to be stable in the gap.", "Counting from the valence-band top, the study from r²SCAN's energies, in the same gap, has (+2/+1) at 1.98 eV; (+1/0) at 6.24 eV.", "At a charge of +2, it has 6 O at 2.18 to 2.37 Å, where Mg had 6 O at 2.04 to 2.30 Å, and lies 0.3 Å off the site. At a charge of +1, with one unpaired electron and 98% of the atoms' spin on one Ce, it has 6 O at 2.29 to 2.42 Å, where Mg had 6 O at 2.04 to 2.30 Å, and lies 0.3 Å off the site. At a charge of 0, with two unpaired electrons and 91% of the atoms' spin on one Ce, it has 6 O at 2.35 to 2.47 Å, where Mg had 6 O at 2.04 to 2.30 Å.", "Where Ce has a partly filled d or f shell, its levels are less sure, since its structures and spins come from semilocal functionals, and a hybrid too can misplace such a shell. Spin–orbit coupling is left out, though it is strong in the f shell of Ce. No run was made at a negative charge, since the search stops where PBEsol shows no level of the defect's own for more electrons, so such a state isn't ruled out.", "HSE06 often makes so wide a gap too narrow, by a few tenths of an eV or, in the widest, by over 2 eV, so levels may lie further from one edge or both than is given, and one just inside the true gap may be missed.", "The remaining notes are on the crystal's structure and ground state.", "The crystal lies 7 meV per atom above another structure of this formula, a measured one (COD 1548551) in space group P2_1/c."]}, "run_times": {"this_property": ["Our DFT code, r²SCAN single point (20 atoms, 45 k-points): 10 s on 4 vCPUs (AMD EPYC 7R43).", "Our DFT code, HSE06 single point with band energies (20 atoms, 30 k-points, bands at 1 k-point): 41 s on 16 vCPUs (AMD EPYC).", "Our DFT code, r²SCAN single point with band energies (20 atoms, 100 k-points, bands at 4 k-points): 12 s on 4 vCPUs (AMD EPYC).", "Our DFT code, r²SCAN DFPT Γ-point phonons, permittivity and Born charges with their ground state (20 atoms, 45 k-points, further k-points of its own for the field's response): 2.0 min on 4 vCPUs (Intel Xeon Platinum 8488C).", "pydefect, finite-size charge corrections, 12 runs: 2 to 3 s each on 4 vCPUs, summing to 32 s.", "Its runs, timed or not, include those on the perfect crystal, and the semilocal search for the defect's structures."]}}